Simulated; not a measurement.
{"formula": "Ba3Sn5", "space_group": "Cmcm", "property": "surface energy and work function", "of": {"face": "(0 0 1)", "termination": "half a plane of Ba, with Sn at 0.69 Å beneath it as cut"}, "method": {"name": "r²SCAN on a slab", "program": "dft", "known_error": "In our r²SCAN tests, work functions were 0.2 eV too low on average and up to 0.7 (37 faces of 16 crystals), and five elements' mean surface energies within 21% of measurement; compounds' are untested."}, "notes": ["The surface stress is rough: in our test on one face of a metal, it went from 0.8 to 1.9 N/m with the mesh and the thickness.", "The cut leaves half of one plane on each side, and a face that ends in a whole plane can have very different values.", "The cut breaks 23.7 Ba–Sn (3.52 to 3.85 Å) bonds per nm², for the two new faces together.", "The slab is bare and stoichiometric. A learned potential (PET-OMat) chose its cut and starting positions, from which r²SCAN relaxed it. A reconstruction may have been missed, and no other thickness was tried.", "The values leave out spin–orbit coupling."], "values": {"surface_energy_J_per_m2": 0.64, "work_function_eV": 2.57, "tensile_surface_stress_averaged_over_directions_N_per_m": 0.5, "outer_atoms_move_out_from_slab_middle_A": {"Ba": -0.29}}, "structure": {"cell": {"a": 11.116, "b": 9.123, "c": 11.231}, "sites": [["Ba", "4c", 0, 0.1506, 0.25], ["Ba", "8e", 0.2946, 0, 0], ["Sn", "4c", 0, 0.5542, 0.25], ["Sn", "8f", 0, 0.194, 0.5618], ["Sn", "8g", 0.1906, 0.7876, 0.25]], "relaxed_in": "r²SCAN", "starting_structure": "a measured one from the Crystallography Open Database", "slab": {"atoms": 32, "thickness_A": 11.2, "surface_cell": {"a": 7.19, "b": 14.38, "gamma": 78.7}}}, "ground_state": {"method": "r²SCAN", "program": "dft", "energy_above_hull_meV_per_atom": 11, "magnetic_order": "none"}, "notes_on_the_results": {"notes": ["Another cut of this face gives 0.65 J/m², as the mean of its two sides.", "Another cut of this face gives 0.6 J/m², as the mean of its two sides."]}, "run_times": {"this_property": ["The learned potential PET-OMat, first guess at the structure, which DFT may not use (16 atoms): 8 s on 4 vCPUs (AMD EPYC).", "The learned potential PET-OMat, screening and relaxations of candidate slabs, 3 runs (at most 112 atoms): from 26 s (1 face) to 4.1 min (14 faces) on 16 vCPUs (Intel Xeon), summing to 5.2 min.", "r²SCAN relaxation in a fixed cell (32 atoms, 18 k-points, cell with vacuum, 5 steps): 51 s on 16 vCPUs (AMD EPYC).", "r²SCAN relaxation in a fixed cell (32 atoms, 24 k-points, cell with vacuum, 5 steps): 4 s on one H100 GPU.", "r²SCAN single point (32 atoms, 40 k-points, cell with vacuum): 4 s on one H100 GPU.", "r²SCAN single point, 3 runs: from 3.1 min (16 atoms, 440 k-points) to 4.4 min (32 atoms, 40 k-points, cell with vacuum) on 4 vCPUs (Intel Xeon), summing to 11 min.", "r²SCAN relaxation in a fixed cell, 4 runs (cell with vacuum): from 74 s (16 atoms, 36 k-points, 5 steps) to 3.0 min (32 atoms, 18 k-points, 9 steps) on 16 vCPUs, summing to 7.6 min.", "r²SCAN single point, 6 runs: from 32 s (16 atoms, 384 k-points) to 4.5 min (32 atoms, 32 k-points, cell with vacuum) on 16 vCPUs (Intel Xeon), summing to 10 min.", "Together these used 7.1 vCPU-hours and 9 s of an H100.", "These runs were for 6 cuts of its faces together."]}}